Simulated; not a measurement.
{"formula": "AuGeAs", "space_group": "C2", "property": "point defect", "of": {"defect": "C on As's site"}, "method": {"name": "HSE06 supercell at one k-point, with the atoms held where r²SCAN left them after a search in PBEsol, and corrected for its size", "program": "VASP 6.6.1, with our DFT code for the band gap and the permittivities, and pydefect 0.10.1 for the correction"}, "notes": ["Charges from +1 to −3 were calculated, in a supercell of 48 atoms whose images lie 9.8 Å apart. There, at one mean-value k-point, away from Γ, VASP relaxed 15 defect structures with PBEsol, and then, with r²SCAN, the best at each charge that the defect held. A relaxation stops, often at its first step in the second functional, once it is predicted to gain under 4 meV more in the first or 8 meV in the second, and that gain is counted. One that runs out of steps may have up to 50 meV left. The size correction (after Kumagai and Oba) uses a static permittivity of 16 to 35 by axis.", "Only the nearest neighbours are listed, so longer bonds may be left out.", "A shallow level's depth isn't the hybrid's own, since the model takes its mass and permittivity from the study in r²SCAN."], "caution": "Some of these results are doubtful; see the notes after them.", "values": {"host_band_gap_eV": 0.45, "stable_charges": [0, -1], "transition_levels": [{"charges": "0/-1", "above_valence_band_eV": 0.0, "below_conduction_band_eV": 0.45, "kind": "shallow acceptor"}]}, "structure": {"cell": {"a": 7.51, "b": 6.267, "c": 6.338, "beta": 118.85}, "sites": [["Au", "4c", 0.2486, 0, 0.2468], ["Ge", "4c", 0.1858, 0.3693, 0.0791], ["As", "4c", 0.1853, 0.1255, 0.5851]], "relaxed_in": "r²SCAN", "starting_structure": "a calculated one from the Materials Project"}, "ground_state": {"method": "r²SCAN", "program": "our DFT code", "energy_above_hull_meV_per_atom": 36, "magnetic_order": "none"}, "notes_on_the_results": {"notes": ["VASP then ran HSE06 on two of the defect's structures and on the perfect cell, with the atoms held. Those are the states that were stable in r²SCAN or might become so, and the hybrid hasn't tested any other charge. The valence-band top is the perfect cell's highest level, moved by r²SCAN's step from its k-point to the true top, and the gap of 0.5 eV is HSE06's by our DFT code. These values leave out spin–orbit coupling, which hardly changes the ground state's gap.", "As the Fermi level rises through the gap, the defect's charge goes from 0 to −1. (0/−1) is shallow: no deeper state of its hole was found, and a hydrogen-like model with a calculated band mass of 0.21 free-electron masses binds it by under 0.01 eV. No positive state was found to be stable in the gap.", "Counting from the valence-band top, the study from r²SCAN's energies, in the same gap, has (0/−1) shallow, under 0.01 eV from the valence-band top by a hydrogen-like model.", "At a charge of −1, it has 1 As at 2.02 Å, 1 Ge at 2.05 Å and 2 Au at 2.28 Å, where As had 1 As at 2.45 Å, 1 Ge at 2.46 Å and 2 Au at 2.53 Å.", "In HSE06 some of the charge is in a band at a charge of 0, so that state is left out.", "These further numbers aren't settled. A state at a charge of 0 isn't counted, since some of the charge is in a band. If it is counted, then by HSE06's own states, at 0 and −1, (0/−1) lies 0.11 eV above the valence-band top. The energy of so spread a hole depends on the cell. At its one k-point, the perfect crystal's highest filled level lies 0.19 eV below the valence-band top, and the hole gains up to 0.13 eV by exchange with itself.", "The remaining notes are on the crystal's structure and ground state.", "The crystal lies 36 meV per atom above another structure of this formula, one from our own calculations in space group Cc.", "In r²SCAN, a gap as narrow as this crystal's is often half the real one, or less."], "on_the_method": {"known_error": "Only two deep acceptors' levels were checked, which were 0.06 and 0.13 eV deeper than measured."}}, "run_times": {"this_property": ["Our DFT code, r²SCAN single point (6 atoms, 75 k-points): 8 s on 4 vCPUs (AMD EPYC).", "Our DFT code, HSE06 single point with band energies, 4 runs (6 atoms, 147 k-points): from 3.0 min (bands at 9 k-points) to 5.5 min (bands at 17 k-points) on 16 vCPUs (AMD EPYC), summing to 18 min.", "Our DFT code, r²SCAN single point with band energies (6 atoms, 144 k-points, bands at 4 k-points): 12 s on 4 vCPUs (AMD EPYC).", "Our DFT code, r²SCAN DFPT Γ-point phonons, permittivity and Born charges with their ground state (6 atoms, 300 k-points, 1,690-point k-mesh for the density and further k-points of its own for the field's response): 3.8 min on 16 vCPUs (AMD EPYC).", "pydefect, finite-size charge corrections, 15 runs: 2 to 3 s each on 4 vCPUs, summing to 33 s.", "Its runs, timed or not, include those on the perfect crystal, and the semilocal search for the defect's structures."]}}